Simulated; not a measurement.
{"formula": "Yb5Fe4Al17Si6", "space_group": "P4/mmm", "property": "altermagnetism and spin splitting", "method": {"name": "r²SCAN", "program": "dft", "known_error": "Its classing of a given order agreed with a second analysis for all 137 antiferromagnets in our tests, so it is as sure as the calculated order and structure."}, "notes": ["In the calculated order, spins are opposed in all of the Fe–Fe pairs at 3.97 Å and in none at 4.68 Å. The real crystal's pattern can be another.", "The values leave out spin–orbit coupling.", "The remaining notes are on the crystal's structure and ground state.", "r²SCAN binds trivalent Yb too weakly, by about 0.6 eV for each Yb atom beyond its usual error, and divalent YbCl₂ by 0.4, in our tests against measurement. It also puts Yb's filled 4f levels too high, which narrows the gap of a compound of divalent Yb or closes it. r²SCAN puts the magnetic metals Cr, Fe and Co too low in energy beside many of their compounds, so one that has been made can seem unstable, most of all where that element is among its competing phases.", "r²SCAN can give a metal moments that are too large, or that the real one lacks, and can choose the wrong order."], "caution": "The crystal's structure or ground state is in some doubt; see the notes after the results.", "structure": {"cell": {"a": 11.427, "c": 3.975}, "sites": [["Yb", "1a", 0, 0, 0], ["Yb", "4n", 0.2564, 0.5, 0], ["Fe", "4l", 0.2953, 0, 0], ["Al", "1d", 0.5, 0.5, 0.5], ["Al", "4j", 0.207, 0.207, 0], ["Al", "4k", 0.3326, 0.3326, 0.5], ["Al", "8q", 0.1138, 0.3713, 0.5], ["Si", "2f", 0, 0.5, 0], ["Si", "4m", 0.1796, 0, 0.5]], "relaxed_in": "r²SCAN", "starting_structure": "a calculated one from the Materials Project"}, "values": {"is_altermagnet": false, "largest_spin_moment_within_a_sphere_μB": 0.59}, "ground_state": {"method": "r²SCAN", "program": "dft", "energy_above_hull_meV_per_atom": 90, "magnetic_order": "antiferromagnetic", "kind_of_order_is_decided_in_this_method": false}, "notes_on_the_results": {"notes": ["It isn't an altermagnet, since a translation takes one spin's atoms to the other's, which makes the two spins' bands the same at every k-point. None of the orders that were searched is one.", "The remaining notes are on the crystal's structure and ground state.", "The magnetic order is undecided, since the lowest states are too close to rank with confidence.", "Spin–orbit coupling takes the ground state's density of states at the Fermi level from 0.39 to 0.53 per eV per atom."]}}